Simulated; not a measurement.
{"formula": "La6Pt3Ge", "space_group": "P2_1/m", "property": "Bader charges", "method": {"name": "r²SCAN, with Bader's analysis of the density", "program": "our DFT code", "known_error": "In our tests on over 100 crystals, our DFT code's and VASP's mean charges of an element differed by 0.01 e in the median, and by about 0.3 e at most, in perchlorates, where our DFT code's match a calculation with all the electrons."}, "notes": ["Sites are numbered by element in the order of the structure's list, and are given only where an element's atoms differ by 0.05 e or more.", "A Bader charge is not an oxidation state: in a salt it's usually smaller, and in an alloy it also counts how the atoms share the space.", "Our own script averages the atoms' charges, and gives any maximum of the density on a bond between two like atoms of a non-metal or metalloid to those atoms.", "Electrons between the atoms, as in an electride, count as an atom's unless the density has a maximum there.", "The values leave out spin–orbit coupling."], "structure": {"cell": {"a": 12.026, "b": 4.337, "c": 12.326, "beta": 107.89}, "sites": [["La", "2e", 0.0268, 0.25, 0.3909], ["La", "2e", 0.1072, 0.25, 0.9421], ["La", "2e", 0.3801, 0.25, 0.5435], ["La", "2e", 0.5852, 0.25, 0.9014], ["La", "2e", 0.6959, 0.25, 0.2407], ["La", "2e", 0.7695, 0.25, 0.731], ["Pt", "2e", 0.0554, 0.25, 0.165], ["Pt", "2e", 0.3486, 0.25, 0.9208], ["Pt", "2e", 0.8163, 0.25, 0.5027], ["Ge", "2e", 0.447, 0.25, 0.3096]], "relaxed_in": "r²SCAN", "starting_structure": "a calculated one from the Alexandria database"}, "values": {"mean_charges_e": {"La": 1.32, "Pt": -2.01, "Ge": -1.88}, "charges_of_unlike_sites_e": {"La1": 1.28, "La2": 1.39, "La3": 1.36, "La4": 1.31, "La5": 1.28, "La6": 1.3, "Pt1": -1.96, "Pt2": -1.99, "Pt3": -2.09}, "mean_basin_volumes_Å3": {"La": 26.4, "Pt": 36.8, "Ge": 36.9}}, "ground_state": {"method": "r²SCAN", "program": "our DFT code", "energy_above_hull_meV_per_atom": 60, "magnetic_order": "none"}, "run_times": {"this_property": ["Our DFT code, r²SCAN single point with Bader charges (20 atoms, 144 k-points): 69 s on 16 vCPUs (Intel Xeon)."]}}